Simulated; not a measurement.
{"material": "amorphous La₀.₈Zr₀.₂O₁.₁₆N₀.₂₉ on 4H-SiC", "family": "amorphous insulators on GaN and silicon carbide", "design": {"channel": "4H-SiC", "host": "La", "guest": "Zr", "share": 0.2, "nitrogen": 0.2}, "what": "one periodic stack of partly crystallised La₀.₈Zr₀.₂O₁.₁₆N₀.₂₉ and 4H-SiC(0001), with two interfaces", "formula": "La28Zr7C120H24N12O50Si120", "method": "Quenched from the melt with the learned potential PET-MAD, and partly relaxed in r²SCAN with the channel's inner planes held. The barriers use this stack's line-up, HSE06 edges for the channel, and dielectric-dependent PBE0 edges for the vibrating glass. The channel is two mirrored halves, whose backs are capped with hydrogen and face each other across a gap.", "check_against_measurements": {"summary": "Barriers for holes were compared with 18 photoemission values from three groups, mostly of simple oxides on GaN. A change of insulator within one group's values was 0.63 eV off, against 1.03 eV for predicting no change, but among the metal oxides alone it was hardly better than predicting no change. Barriers for electrons failed the same check (1.6 eV off, no better than no change), and oxynitrides, the interface's own dipole and the other properties are unchecked.", "properties": {"barrier for holes": {"bar": "missed, with an error in a change of 0.63 eV, where 0.5 was allowed and predicting no change gives 1.03", "least_change_taken_as_resolved": "0.65 eV"}}, "failed": {"barrier for electrons": "an error in a change of 1.63 eV, against a bar of 0.50 and 1.60 for predicting no change"}}, "known_limit": "Against 12 measured cases on GaN and SiC, ten of this method's conduction edges were within about 0.8 eV, as often high as low. MgO's was about 3 eV too low, and that of an oxide of Al and Ti 1.5 eV too high. So a change in the barrier for electrons between insulators was no better than predicting none.", "caveats": ["By our own rule, a cell is partly crystallised if its cations' strongest Bragg peak is over half a perfect crystal's. Glassy ones have 0.15 to 0.4 of it, and some lie between.", "The hybrid's gaps of these glasses can miss those of real films by about 2 eV either way. Silica's is 9.9 eV against a measured 8.9 (Afanas'ev and Stesmans, 2000), and MgO's barriers on GaN are 2.3 eV for holes and 0.1 for electrons, against a measured 1.2 and 2.8 (Supardan and colleagues, 2019)."], "caution": "Some of these results are doubtful; see the notes after them.", "quench_ps": 13.8, "partly_crystallised": true, "strongest_bragg_peak_of_the_cations": 0.615, "barriers_ev": {"electrons": -0.215, "holes": 0.632}, "r2scan_gap_at_one_k_point_ev": 1.493, "largest_force_left_ev_angstrom": 0.192, "structure_from_learned_potential": {"lattice_angstrom": [[9.228, 5.328, 0.0], [-9.228, 5.328, 0.0], [0.0, 0.0, 45.815]], "sites_fractional": [["Si", 0.0016, 0.5029, 0.5988], ["Si", 0.1685, 0.8401, 0.5975], ["Si", 0.0017, 0.0014, 0.5983], ["Si", 0.1663, 0.3299, 0.6013], ["Si", 0.3353, 0.6752, 0.6017], ["Si", 0.3356, 0.1683, 0.5985], ["Si", 0.5026, 0.4993, 0.5991], ["Si", 0.6634, 0.8323, 0.598], ["Si", 0.5009, 0.0056, 0.5968], ["Si", 0.672, 0.3342, 0.5985], ["Si", 0.8343, 0.6683, 0.5999], ["Si", 0.833, 0.1659, 0.5949], ["C", 0.1681, 0.6697, 0.5852], ["C", 0.3351, 0.0037, 0.5834], ["C", 0.1677, 0.1675, 0.5846], ["C", 0.3335, 0.5023, 0.587], ["C", 0.4999, 0.8362, 0.5844], ["C", 0.5036, 0.334, 0.5847], ["C", 0.6676, 0.6673, 0.5849], ["C", 0.8331, 0.9982, 0.5843], ["C", 0.6684, 0.1687, 0.5831], ["C", 0.8355, 0.503, 0.5848], ["C", 0.9982, 0.834, 0.5844], ["C", 0.0026, 0.3357, 0.585], ["Si", 0.1672, 0.6669, 0.5439], ["Si", 0.3334, 0.0007, 0.5429], ["Si", 0.167, 0.1671, 0.5436], ["Si", 0.3329, 0.5005, 0.5447], ["Si", 0.4992, 0.833, 0.5435], ["Si", 0.5005, 0.3335, 0.5436], ["Si", 0.6668, 0.6665, 0.5437], ["Si", 0.8333, 0.9997, 0.543], ["Si", 0.667, 0.1671, 0.5425], ["Si", 0.8338, 0.501, 0.5436], ["Si", 0.9992, 0.8331, 0.5434], ["Si", 0.0006, 0.3337, 0.5435], ["C", 0.1667, 0.5, 0.5296], ["C", 0.3333, 0.8333, 0.5296], ["C", 0.1667, 1.0, 0.5296], ["C", 0.3333, 0.3333, 0.5296], ["C", 0.5, 0.6667, 0.5296], ["C", 0.5, 0.1667, 0.5296], ["C", 0.6667, 0.5, 0.5296], ["C", 0.8333, 0.8333, 0.5296], ["C", 0.6667, 1.0, 0.5296], ["C", 0.8333, 0.3333, 0.5296], ["C", 0.0, 0.6667, 0.5296], ["C", 0.0, 0.1667, 0.5296], ["Si", 0.1667, 0.5, 0.4882], ["Si", 0.3333, 0.8333, 0.4882], ["Si", 0.1667, 1.0, 0.4882], ["Si", 0.3333, 0.3333, 0.4882], ["Si", 0.5, 0.6667, 0.4882], ["Si", 0.5, 0.1667, 0.4882], ["Si", 0.6667, 0.5, 0.4882], ["Si", 0.8333, 0.8333, 0.4882], ["Si", 0.6667, 1.0, 0.4882], ["Si", 0.8333, 0.3333, 0.4882], ["Si", 0.0, 0.6667, 0.4882], ["Si", 0.0, 0.1667, 0.4882], ["C", 0.1667, 0.6667, 0.4745], ["C", 0.3333, 0.0, 0.4745], ["C", 0.1667, 0.1667, 0.4745], ["C", 0.3333, 0.5, 0.4745], ["C", 0.5, 0.8333, 0.4745], ["C", 0.5, 0.3333, 0.4745], ["C", 0.6667, 0.6667, 0.4745], ["C", 0.8333, 0.0, 0.4745], ["C", 0.6667, 0.1667, 0.4745], ["C", 0.8333, 0.5, 0.4745], ["C", 0.0, 0.8333, 0.4745], ["C", 0.0, 0.3333, 0.4745], ["Si", 0.1667, 0.6667, 0.4333], ["Si", 0.3333, 0.0, 0.4333], ["Si", 0.1667, 0.1667, 0.4333], ["Si", 0.3333, 0.5, 0.4333], ["Si", 0.5, 0.8333, 0.4333], ["Si", 0.5, 0.3333, 0.4333], ["Si", 0.6667, 0.6667, 0.4333], ["Si", 0.8333, 0.0, 0.4333], ["Si", 0.6667, 0.1667, 0.4333], ["Si", 0.8333, 0.5, 0.4333], ["Si", 0.0, 0.8333, 0.4333], ["Si", 0.0, 0.3333, 0.4333], ["C", 1.0, 0.5, 0.4197], ["C", 0.1667, 0.8333, 0.4197], ["C", 0.0, 0.0, 0.4197], ["C", 0.1667, 0.3333, 0.4197], ["C", 0.3333, 0.6667, 0.4197], ["C", 0.3333, 0.1667, 0.4197], ["C", 0.5, 0.5, 0.4197], ["C", 0.6667, 0.8333, 0.4197], ["C", 0.5, 1.0, 0.4197], ["C", 0.6667, 0.3333, 0.4197], ["C", 0.8333, 0.6667, 0.4197], ["C", 0.8333, 0.1667, 0.4197], ["Si", 1.0, 0.5, 0.3783], ["Si", 0.1667, 0.8333, 0.3783], ["Si", 0.0, 0.0, 0.3783], ["Si", 0.1667, 0.3333, 0.3783], ["Si", 0.3333, 0.6667, 0.3783], ["Si", 0.3333, 0.1667, 0.3783], ["Si", 0.5, 0.5, 0.3783], ["Si", 0.6667, 0.8333, 0.3783], ["Si", 0.5, 1.0, 0.3783], ["Si", 0.6667, 0.3333, 0.3783], ["Si", 0.8333, 0.6667, 0.3783], ["Si", 0.8333, 0.1667, 0.3783], ["C", 0.1667, 0.6667, 0.3646], ["C", 0.3333, 0.0, 0.3646], ["C", 0.1667, 0.1667, 0.3646], ["C", 0.3333, 0.5, 0.3646], ["C", 0.5, 0.8333, 0.3646], ["C", 0.5, 0.3333, 0.3646], ["C", 0.6667, 0.6667, 0.3646], ["C", 0.8333, 0.0, 0.3646], ["C", 0.6667, 0.1667, 0.3646], ["C", 0.8333, 0.5, 0.3646], ["C", 0.0, 0.8333, 0.3646], ["C", 0.0, 0.3333, 0.3646], ["H", 0.1667, 0.6667, 0.3412], ["H", 0.3333, 0.0, 0.3412], ["H", 0.1667, 0.1667, 0.3412], ["H", 0.3333, 0.5, 0.3412], ["H", 0.5, 0.8333, 0.3412], ["H", 0.5, 0.3333, 0.3412], ["H", 0.6667, 0.6667, 0.3412], ["H", 0.8333, 0.0, 0.3412], ["H", 0.6667, 0.1667, 0.3412], ["H", 0.8333, 0.5, 0.3412], ["H", 0.0, 0.8333, 0.3412], ["H", 0.0, 0.3333, 0.3412], ["Si", 0.9957, 0.4977, 0.9984], ["Si", 0.1673, 0.8366, 0.9987], ["Si", 0.0004, 0.0095, 0.0009], ["Si", 0.1698, 0.3377, 0.9988], ["Si", 0.3412, 0.6675, 0.9975], ["Si", 0.3307, 0.1678, 0.9986], ["Si", 0.5051, 0.5019, 0.9987], ["Si", 0.6661, 0.8348, 0.005], ["Si", 0.4985, 0.0002, 0.9989], ["Si", 0.6608, 0.3291, 0.9999], ["Si", 0.8385, 0.6819, 0.0002], ["Si", 0.8236, 0.1616, 0.9998], ["C", 0.1669, 0.666, 0.0115], ["C", 0.3332, 0.0015, 0.0128], ["C", 0.1681, 0.1718, 0.0139], ["C", 0.337, 0.5013, 0.013], ["C", 0.499, 0.836, 0.0142], ["C", 0.4982, 0.3332, 0.0134], ["C", 0.6673, 0.6679, 0.0145], ["C", 0.8322, 0.0022, 0.0151], ["C", 0.6629, 0.1661, 0.0142], ["C", 0.8307, 0.5038, 0.0118], ["C", 0.0045, 0.8419, 0.014], ["C", 0.9967, 0.3313, 0.0122], ["Si", 0.1669, 0.6663, 0.0537], ["Si", 0.3333, 0.0003, 0.0543], ["Si", 0.1675, 0.168, 0.0548], ["Si", 0.3339, 0.5, 0.0543], ["Si", 0.4994, 0.8337, 0.0552], ["Si", 0.4992, 0.333, 0.0546], ["Si", 0.6664, 0.6664, 0.0555], ["Si", 0.8332, 0.0005, 0.0558], ["Si", 0.6657, 0.1665, 0.0551], ["Si", 0.833, 0.5007, 0.0542], ["Si", 0.0013, 0.835, 0.055], ["Si", 0.9997, 0.3331, 0.0542], ["C", 0.1667, 0.5, 0.0686], ["C", 0.3333, 0.8333, 0.0686], ["C", 0.1667, 1.0, 0.0686], ["C", 0.3333, 0.3333, 0.0686], ["C", 0.5, 0.6667, 0.0686], ["C", 0.5, 0.1667, 0.0686], ["C", 0.6667, 0.5, 0.0686], ["C", 0.8333, 0.8333, 0.0686], ["C", 0.6667, 1.0, 0.0686], ["C", 0.8333, 0.3333, 0.0686], ["C", 0.0, 0.6667, 0.0686], ["C", 0.0, 0.1667, 0.0686], ["Si", 0.1667, 0.5, 0.1099], ["Si", 0.3333, 0.8333, 0.1099], ["Si", 0.1667, 1.0, 0.1099], ["Si", 0.3333, 0.3333, 0.1099], ["Si", 0.5, 0.6667, 0.1099], ["Si", 0.5, 0.1667, 0.1099], ["Si", 0.6667, 0.5, 0.1099], ["Si", 0.8333, 0.8333, 0.1099], ["Si", 0.6667, 1.0, 0.1099], ["Si", 0.8333, 0.3333, 0.1099], ["Si", 0.0, 0.6667, 0.1099], ["Si", 0.0, 0.1667, 0.1099], ["C", 0.1667, 0.6667, 0.1237], ["C", 0.3333, 0.0, 0.1237], ["C", 0.1667, 0.1667, 0.1237], ["C", 0.3333, 0.5, 0.1237], ["C", 0.5, 0.8333, 0.1237], ["C", 0.5, 0.3333, 0.1237], ["C", 0.6667, 0.6667, 0.1237], ["C", 0.8333, 0.0, 0.1237], ["C", 0.6667, 0.1667, 0.1237], ["C", 0.8333, 0.5, 0.1237], ["C", 0.0, 0.8333, 0.1237], ["C", 0.0, 0.3333, 0.1237], ["Si", 0.1667, 0.6667, 0.1649], ["Si", 0.3333, 0.0, 0.1649], ["Si", 0.1667, 0.1667, 0.1649], ["Si", 0.3333, 0.5, 0.1649], ["Si", 0.5, 0.8333, 0.1649], ["Si", 0.5, 0.3333, 0.1649], ["Si", 0.6667, 0.6667, 0.1649], ["Si", 0.8333, 0.0, 0.1649], ["Si", 0.6667, 0.1667, 0.1649], ["Si", 0.8333, 0.5, 0.1649], ["Si", 0.0, 0.8333, 0.1649], ["Si", 0.0, 0.3333, 0.1649], ["C", 1.0, 0.5, 0.1785], ["C", 0.1667, 0.8333, 0.1785], ["C", 0.0, 0.0, 0.1785], ["C", 0.1667, 0.3333, 0.1785], ["C", 0.3333, 0.6667, 0.1785], ["C", 0.3333, 0.1667, 0.1785], ["C", 0.5, 0.5, 0.1785], ["C", 0.6667, 0.8333, 0.1785], ["C", 0.5, 1.0, 0.1785], ["C", 0.6667, 0.3333, 0.1785], ["C", 0.8333, 0.6667, 0.1785], ["C", 0.8333, 0.1667, 0.1785], ["Si", 1.0, 0.5, 0.2198], ["Si", 0.1667, 0.8333, 0.2198], ["Si", 0.0, 0.0, 0.2198], ["Si", 0.1667, 0.3333, 0.2198], ["Si", 0.3333, 0.6667, 0.2198], ["Si", 0.3333, 0.1667, 0.2198], ["Si", 0.5, 0.5, 0.2198], ["Si", 0.6667, 0.8333, 0.2198], ["Si", 0.5, 1.0, 0.2198], ["Si", 0.6667, 0.3333, 0.2198], ["Si", 0.8333, 0.6667, 0.2198], ["Si", 0.8333, 0.1667, 0.2198], ["C", 0.1667, 0.6667, 0.2336], ["C", 0.3333, 0.0, 0.2336], ["C", 0.1667, 0.1667, 0.2336], ["C", 0.3333, 0.5, 0.2336], ["C", 0.5, 0.8333, 0.2336], ["C", 0.5, 0.3333, 0.2336], ["C", 0.6667, 0.6667, 0.2336], ["C", 0.8333, 0.0, 0.2336], ["C", 0.6667, 0.1667, 0.2336], ["C", 0.8333, 0.5, 0.2336], ["C", 0.0, 0.8333, 0.2336], ["C", 0.0, 0.3333, 0.2336], ["H", 0.1667, 0.6667, 0.2569], ["H", 0.3333, 0.0, 0.2569], ["H", 0.1667, 0.1667, 0.2569], ["H", 0.3333, 0.5, 0.2569], ["H", 0.5, 0.8333, 0.2569], ["H", 0.5, 0.3333, 0.2569], ["H", 0.6667, 0.6667, 0.2569], ["H", 0.8333, 0.0, 0.2569], ["H", 0.6667, 0.1667, 0.2569], ["H", 0.8333, 0.5, 0.2569], ["H", 0.0, 0.8333, 0.2569], ["H", 0.0, 0.3333, 0.2569], ["La", 0.1794, 0.6554, 0.9357], ["O", 0.4412, 0.1374, 0.7668], ["O", 0.5382, 0.357, 0.8115], ["O", 0.5226, 0.7218, 0.886], ["La", 0.0032, 0.8543, 0.7368], ["O", 0.9252, 0.0318, 0.8492], ["La", 0.3613, 0.3408, 0.9286], ["O", 0.1403, 0.956, 0.6916], ["O", 0.6502, 0.311, 0.964], ["La", 0.5526, 0.3518, 0.8639], ["N", 0.6744, 0.7671, 0.8207], ["O", 0.2054, 0.8386, 0.7489], ["O", 0.5124, 0.4935, 0.6345], ["O", 0.7134, 0.2684, 0.7113], ["N", 0.4389, 0.1736, 0.9035], ["O", 0.9411, 0.2551, 0.7615], ["Zr", 0.0134, 0.3832, 0.7999], ["La", 0.3732, 0.081, 0.7187], ["O", 0.7861, 0.8691, 0.7261], ["La", 0.1568, 0.7562, 0.7993], ["O", 0.7888, 0.5632, 0.8493], ["O", 0.5571, 0.1259, 0.8469], ["O", 0.1544, 0.5123, 0.8934], ["O", 0.0092, 0.1395, 0.6903], ["La", 0.2956, 0.6911, 0.7321], ["O", 0.5863, 0.6328, 0.6893], ["O", 0.3358, 0.3709, 0.8618], ["O", 0.7489, 0.5914, 0.7484], ["La", 0.9407, 0.486, 0.8701], ["Zr", 0.5831, 0.1534, 0.9296], ["Zr", 0.1863, 0.1417, 0.6648], ["N", 0.1528, 0.3113, 0.6387], ["O", 0.5313, 0.5076, 0.9635], ["O", 0.5348, 0.9735, 0.904], ["N", 0.6742, 0.9947, 0.7813], ["O", 0.658, 0.8341, 0.6337], ["La", 0.7395, 0.0823, 0.8691], ["La", 0.3391, 0.5073, 0.6659], ["O", 0.5099, 0.0269, 0.6321], ["La", 0.3611, 0.9782, 0.8716], ["O", 0.8325, 0.6678, 0.6359], ["La", 0.661, 0.457, 0.6687], ["La", 0.9026, 0.0116, 0.7982], ["O", 0.3321, 0.1685, 0.6337], ["O", 0.847, 0.7166, 0.9651], ["O", 0.236, 0.0689, 0.8404], ["La", 0.8943, 0.463, 0.7346], ["O", 0.3801, 0.8091, 0.8233], ["La", 0.134, 0.2831, 0.7281], ["La", 0.6986, 0.0458, 0.7261], ["N", 0.3462, 0.7015, 0.639], ["La", 0.8294, 0.8604, 0.669], ["N", 0.1243, 0.4923, 0.7021], ["La", 0.9751, 0.2314, 0.932], ["La", 0.308, 0.2097, 0.7947], ["La", 0.7729, 0.5251, 0.936], ["Zr", 0.5351, 0.7986, 0.7965], ["La", 0.7491, 0.7518, 0.8717], ["O", 0.5027, 0.9943, 0.9633], ["O", 0.3242, 0.1693, 0.9632], ["O", 0.1235, 0.0942, 0.7581], ["O", 0.9698, 0.8142, 0.7898], ["O", 0.7962, 0.1377, 0.9647], ["O", 0.1225, 0.2709, 0.8131], ["O", 0.8601, 0.2688, 0.8325], ["N", 0.3677, 0.6752, 0.9611], ["N", 0.3266, 0.2802, 0.6962], ["La", 0.9246, 0.2667, 0.6598], ["O", 0.9878, 0.6928, 0.9052], ["O", 0.6884, 0.3307, 0.6336], ["Zr", 0.6279, 0.6649, 0.7316], ["O", 0.9917, 0.0324, 0.966], ["O", 0.8136, 0.9258, 0.9095], ["O", 0.9999, 0.4967, 0.6346], ["O", 0.8417, 0.4308, 0.7868], ["Zr", 0.5163, 0.8931, 0.6599], ["La", 0.643, 0.1976, 0.7982], ["N", 0.7781, 0.2715, 0.9028], ["O", 0.1684, 0.8566, 0.632], ["O", 0.1755, 0.3442, 0.9629], ["O", 0.129, 0.5622, 0.7718], ["N", 0.1231, 0.1591, 0.9032], ["O", 0.1032, 0.5551, 0.8308], ["O", 0.1608, 0.8382, 0.9631], ["O", 0.6196, 0.5216, 0.9013], ["La", 0.5875, 0.8222, 0.9361], ["O", 0.8919, 0.6281, 0.6967], ["Zr", 0.1404, 0.1736, 0.8603], ["La", 0.0456, 0.9304, 0.9302], ["La", 0.7397, 0.5904, 0.8004], ["N", 0.4496, 0.9067, 0.7021], ["O", 0.9831, 0.4876, 0.9623], ["O", 0.9962, 0.002, 0.6341], ["La", 0.0982, 0.6978, 0.6668], ["La", 0.3314, 0.5847, 0.8577], ["O", 0.7275, 0.0154, 0.6762], ["N", 0.4765, 0.6602, 0.7591]]}, "structure_after_r2scan": {"lattice_angstrom": [[9.228, 5.328, 0.0], [-9.228, 5.328, 0.0], [0.0, 0.0, 45.815]], "sites_fractional": [["Si", 1.0, 0.5014, 0.6002], ["Si", 0.1676, 0.8358, 0.5975], ["Si", 0.0033, 0.9986, 0.598], ["Si", 0.1677, 0.3255, 0.602], ["Si", 0.3351, 0.6708, 0.6018], ["Si", 0.3362, 0.1648, 0.5978], ["Si", 0.5047, 0.4962, 0.5986], ["Si", 0.6629, 0.8283, 0.5979], ["Si", 0.5, 0.0006, 0.5972], ["Si", 0.671, 0.3318, 0.598], ["Si", 0.8342, 0.6667, 0.5992], ["Si", 0.833, 0.1643, 0.5896], ["C", 0.1672, 0.6656, 0.5856], ["C", 0.3352, 0.9997, 0.5835], ["C", 0.1681, 0.1649, 0.5845], ["C", 0.3339, 0.4986, 0.5874], ["C", 0.5, 0.8332, 0.5846], ["C", 0.5034, 0.3307, 0.5842], ["C", 0.6678, 0.6655, 0.5845], ["C", 0.8335, 0.9967, 0.5846], ["C", 0.6671, 0.1654, 0.5831], ["C", 0.8354, 0.5007, 0.5849], ["C", 0.9987, 0.832, 0.5841], ["C", 0.0022, 0.3331, 0.5862], ["Si", 0.1668, 0.6664, 0.5442], ["Si", 0.3333, 0.9996, 0.543], ["Si", 0.1676, 0.1667, 0.5436], ["Si", 0.3334, 0.4996, 0.5449], ["Si", 0.4987, 0.832, 0.5436], ["Si", 0.5006, 0.3332, 0.5434], ["Si", 0.6665, 0.6659, 0.5435], ["Si", 0.8332, 0.9986, 0.5424], ["Si", 0.6658, 0.1664, 0.5419], ["Si", 0.834, 0.5012, 0.5437], ["Si", 0.9997, 0.8328, 0.5434], ["Si", 0.0013, 0.3342, 0.5431], ["C", 0.1667, 0.5, 0.5296], ["C", 0.3333, 0.8333, 0.5296], ["C", 0.1667, 1.0, 0.5296], ["C", 0.3333, 0.3333, 0.5296], ["C", 0.5, 0.6667, 0.5296], ["C", 0.5, 0.1667, 0.5296], ["C", 0.6667, 0.5, 0.5296], ["C", 0.8333, 0.8333, 0.5296], ["C", 0.6667, 1.0, 0.5296], ["C", 0.8333, 0.3333, 0.5296], ["C", 0.0, 0.6667, 0.5296], ["C", 0.0, 0.1667, 0.5296], ["Si", 0.1667, 0.5, 0.4882], ["Si", 0.3333, 0.8333, 0.4882], ["Si", 0.1667, 1.0, 0.4882], ["Si", 0.3333, 0.3333, 0.4882], ["Si", 0.5, 0.6667, 0.4882], ["Si", 0.5, 0.1667, 0.4882], ["Si", 0.6667, 0.5, 0.4882], ["Si", 0.8333, 0.8333, 0.4882], ["Si", 0.6667, 1.0, 0.4882], ["Si", 0.8333, 0.3333, 0.4882], ["Si", 0.0, 0.6667, 0.4882], ["Si", 0.0, 0.1667, 0.4882], ["C", 0.1667, 0.6667, 0.4745], ["C", 0.3333, 0.0, 0.4745], ["C", 0.1667, 0.1667, 0.4745], ["C", 0.3333, 0.5, 0.4745], ["C", 0.5, 0.8333, 0.4745], ["C", 0.5, 0.3333, 0.4745], ["C", 0.6667, 0.6667, 0.4745], ["C", 0.8333, 0.0, 0.4745], ["C", 0.6667, 0.1667, 0.4745], ["C", 0.8333, 0.5, 0.4745], ["C", 0.0, 0.8333, 0.4745], ["C", 0.0, 0.3333, 0.4745], ["Si", 0.1667, 0.6667, 0.4333], ["Si", 0.3333, 0.0, 0.4333], ["Si", 0.1667, 0.1667, 0.4333], ["Si", 0.3333, 0.5, 0.4333], ["Si", 0.5, 0.8333, 0.4333], ["Si", 0.5, 0.3333, 0.4333], ["Si", 0.6667, 0.6667, 0.4333], ["Si", 0.8333, 0.0, 0.4333], ["Si", 0.6667, 0.1667, 0.4333], ["Si", 0.8333, 0.5, 0.4333], ["Si", 0.0, 0.8333, 0.4333], ["Si", 0.0, 0.3333, 0.4333], ["C", 1.0, 0.5, 0.4197], ["C", 0.1667, 0.8333, 0.4197], ["C", 0.0, 0.0, 0.4197], ["C", 0.1667, 0.3333, 0.4197], ["C", 0.3333, 0.6667, 0.4197], ["C", 0.3333, 0.1667, 0.4197], ["C", 0.5, 0.5, 0.4197], ["C", 0.6667, 0.8333, 0.4197], ["C", 0.5, 1.0, 0.4197], ["C", 0.6667, 0.3333, 0.4197], ["C", 0.8333, 0.6667, 0.4197], ["C", 0.8333, 0.1667, 0.4197], ["Si", 1.0, 0.5, 0.3783], ["Si", 0.1667, 0.8333, 0.3783], ["Si", 0.0, 0.0, 0.3783], ["Si", 0.1667, 0.3333, 0.3783], ["Si", 0.3333, 0.6667, 0.3783], ["Si", 0.3333, 0.1667, 0.3783], ["Si", 0.5, 0.5, 0.3783], ["Si", 0.6667, 0.8333, 0.3783], ["Si", 0.5, 1.0, 0.3783], ["Si", 0.6667, 0.3333, 0.3783], ["Si", 0.8333, 0.6667, 0.3783], ["Si", 0.8333, 0.1667, 0.3783], ["C", 0.1667, 0.6667, 0.3646], ["C", 0.3333, 0.0, 0.3646], ["C", 0.1667, 0.1667, 0.3646], ["C", 0.3333, 0.5, 0.3646], ["C", 0.5, 0.8333, 0.3646], ["C", 0.5, 0.3333, 0.3646], ["C", 0.6667, 0.6667, 0.3646], ["C", 0.8333, 0.0, 0.3646], ["C", 0.6667, 0.1667, 0.3646], ["C", 0.8333, 0.5, 0.3646], ["C", 0.0, 0.8333, 0.3646], ["C", 0.0, 0.3333, 0.3646], ["H", 0.1667, 0.6667, 0.3412], ["H", 0.3333, 0.0, 0.3412], ["H", 0.1667, 0.1667, 0.3412], ["H", 0.3333, 0.5, 0.3412], ["H", 0.5, 0.8333, 0.3412], ["H", 0.5, 0.3333, 0.3412], ["H", 0.6667, 0.6667, 0.3412], ["H", 0.8333, 0.0, 0.3412], ["H", 0.6667, 0.1667, 0.3412], ["H", 0.8333, 0.5, 0.3412], ["H", 0.0, 0.8333, 0.3412], ["H", 0.0, 0.3333, 0.3412], ["Si", 0.0003, 0.499, 0.9978], ["Si", 0.1645, 0.8353, 0.9993], ["Si", 0.0005, 0.0075, 0.0005], ["Si", 0.1733, 0.3356, 0.9994], ["Si", 0.3397, 0.6654, 0.9982], ["Si", 0.3292, 0.1633, 0.9994], ["Si", 0.4997, 0.498, 0.9984], ["Si", 0.6653, 0.8348, 0.0096], ["Si", 0.4969, 0.999, 0.9999], ["Si", 0.6588, 0.3254, 0.9991], ["Si", 0.8358, 0.6796, 0.9994], ["Si", 0.8237, 0.1625, 0.9993], ["C", 0.1672, 0.6663, 0.012], ["C", 0.3314, 0.9987, 0.0136], ["C", 0.1671, 0.1685, 0.0143], ["C", 0.3363, 0.5004, 0.0137], ["C", 0.4986, 0.8345, 0.0147], ["C", 0.4977, 0.3318, 0.0131], ["C", 0.6647, 0.6663, 0.014], ["C", 0.8321, 0.002, 0.0147], ["C", 0.663, 0.1653, 0.0143], ["C", 0.8309, 0.5021, 0.0106], ["C", 0.0008, 0.8391, 0.0139], ["C", 0.9984, 0.3309, 0.0117], ["Si", 0.1667, 0.6659, 0.0538], ["Si", 0.3329, 0.0, 0.0546], ["Si", 0.1674, 0.167, 0.0549], ["Si", 0.3335, 0.4994, 0.0545], ["Si", 0.4987, 0.8334, 0.056], ["Si", 0.4988, 0.3325, 0.0543], ["Si", 0.6658, 0.6654, 0.0558], ["Si", 0.8339, 0.0013, 0.0561], ["Si", 0.6658, 0.1669, 0.0549], ["Si", 0.8332, 0.5004, 0.0536], ["Si", 0.0009, 0.8345, 0.0548], ["Si", 0.9998, 0.3332, 0.0539], ["C", 0.1667, 0.5, 0.0686], ["C", 0.3333, 0.8333, 0.0686], ["C", 0.1667, 1.0, 0.0686], ["C", 0.3333, 0.3333, 0.0686], ["C", 0.5, 0.6667, 0.0686], ["C", 0.5, 0.1667, 0.0686], ["C", 0.6667, 0.5, 0.0686], ["C", 0.8333, 0.8333, 0.0686], ["C", 0.6667, 1.0, 0.0686], ["C", 0.8333, 0.3333, 0.0686], ["C", 0.0, 0.6667, 0.0686], ["C", 0.0, 0.1667, 0.0686], ["Si", 0.1667, 0.5, 0.1099], ["Si", 0.3333, 0.8333, 0.1099], ["Si", 0.1667, 1.0, 0.1099], ["Si", 0.3333, 0.3333, 0.1099], ["Si", 0.5, 0.6667, 0.1099], ["Si", 0.5, 0.1667, 0.1099], ["Si", 0.6667, 0.5, 0.1099], ["Si", 0.8333, 0.8333, 0.1099], ["Si", 0.6667, 1.0, 0.1099], ["Si", 0.8333, 0.3333, 0.1099], ["Si", 0.0, 0.6667, 0.1099], ["Si", 0.0, 0.1667, 0.1099], ["C", 0.1667, 0.6667, 0.1237], ["C", 0.3333, 0.0, 0.1237], ["C", 0.1667, 0.1667, 0.1237], ["C", 0.3333, 0.5, 0.1237], ["C", 0.5, 0.8333, 0.1237], ["C", 0.5, 0.3333, 0.1237], ["C", 0.6667, 0.6667, 0.1237], ["C", 0.8333, 0.0, 0.1237], ["C", 0.6667, 0.1667, 0.1237], ["C", 0.8333, 0.5, 0.1237], ["C", 0.0, 0.8333, 0.1237], ["C", 0.0, 0.3333, 0.1237], ["Si", 0.1667, 0.6667, 0.1649], ["Si", 0.3333, 0.0, 0.1649], ["Si", 0.1667, 0.1667, 0.1649], ["Si", 0.3333, 0.5, 0.1649], ["Si", 0.5, 0.8333, 0.1649], ["Si", 0.5, 0.3333, 0.1649], ["Si", 0.6667, 0.6667, 0.1649], ["Si", 0.8333, 0.0, 0.1649], ["Si", 0.6667, 0.1667, 0.1649], ["Si", 0.8333, 0.5, 0.1649], ["Si", 0.0, 0.8333, 0.1649], ["Si", 0.0, 0.3333, 0.1649], ["C", 1.0, 0.5, 0.1785], ["C", 0.1667, 0.8333, 0.1785], ["C", 0.0, 0.0, 0.1785], ["C", 0.1667, 0.3333, 0.1785], ["C", 0.3333, 0.6667, 0.1785], ["C", 0.3333, 0.1667, 0.1785], ["C", 0.5, 0.5, 0.1785], ["C", 0.6667, 0.8333, 0.1785], ["C", 0.5, 1.0, 0.1785], ["C", 0.6667, 0.3333, 0.1785], ["C", 0.8333, 0.6667, 0.1785], ["C", 0.8333, 0.1667, 0.1785], ["Si", 1.0, 0.5, 0.2198], ["Si", 0.1667, 0.8333, 0.2198], ["Si", 0.0, 0.0, 0.2198], ["Si", 0.1667, 0.3333, 0.2198], ["Si", 0.3333, 0.6667, 0.2198], ["Si", 0.3333, 0.1667, 0.2198], ["Si", 0.5, 0.5, 0.2198], ["Si", 0.6667, 0.8333, 0.2198], ["Si", 0.5, 1.0, 0.2198], ["Si", 0.6667, 0.3333, 0.2198], ["Si", 0.8333, 0.6667, 0.2198], ["Si", 0.8333, 0.1667, 0.2198], ["C", 0.1667, 0.6667, 0.2336], ["C", 0.3333, 0.0, 0.2336], ["C", 0.1667, 0.1667, 0.2336], ["C", 0.3333, 0.5, 0.2336], ["C", 0.5, 0.8333, 0.2336], ["C", 0.5, 0.3333, 0.2336], ["C", 0.6667, 0.6667, 0.2336], ["C", 0.8333, 0.0, 0.2336], ["C", 0.6667, 0.1667, 0.2336], ["C", 0.8333, 0.5, 0.2336], ["C", 0.0, 0.8333, 0.2336], ["C", 0.0, 0.3333, 0.2336], ["H", 0.1667, 0.6667, 0.2569], ["H", 0.3333, 0.0, 0.2569], ["H", 0.1667, 0.1667, 0.2569], ["H", 0.3333, 0.5, 0.2569], ["H", 0.5, 0.8333, 0.2569], ["H", 0.5, 0.3333, 0.2569], ["H", 0.6667, 0.6667, 0.2569], ["H", 0.8333, 0.0, 0.2569], ["H", 0.6667, 0.1667, 0.2569], ["H", 0.8333, 0.5, 0.2569], ["H", 0.0, 0.8333, 0.2569], ["H", 0.0, 0.3333, 0.2569], ["La", 0.2054, 0.6862, 0.9355], ["O", 0.475, 0.0917, 0.7622], ["O", 0.5391, 0.2975, 0.8103], ["O", 0.5144, 0.6685, 0.8884], ["La", 0.0149, 0.8315, 0.7357], ["O", 0.9343, 0.961, 0.8508], ["La", 0.3694, 0.3098, 0.9279], ["O", 0.1546, 0.9453, 0.6904], ["O", 0.6456, 0.3016, 0.9632], ["La", 0.552, 0.2998, 0.8639], ["N", 0.657, 0.7111, 0.8204], ["O", 0.1309, 0.7087, 0.7497], ["O", 0.5202, 0.4884, 0.6338], ["O", 0.7553, 0.2568, 0.7069], ["N", 0.4418, 0.1283, 0.9043], ["O", 0.9249, 0.2015, 0.7619], ["Zr", 0.0305, 0.3195, 0.8], ["La", 0.3884, 0.0856, 0.7152], ["O", 0.7977, 0.8466, 0.7293], ["La", 0.1151, 0.6617, 0.7999], ["O", 0.7862, 0.519, 0.8474], ["O", 0.5791, 0.0815, 0.8477], ["O", 0.1663, 0.5204, 0.8964], ["O", 0.0139, 0.1209, 0.6911], ["La", 0.3, 0.6546, 0.7319], ["O", 0.5979, 0.6263, 0.6886], ["O", 0.3437, 0.3291, 0.8615], ["O", 0.7296, 0.529, 0.7469], ["La", 0.9482, 0.4708, 0.8729], ["Zr", 0.597, 0.1252, 0.9306], ["Zr", 0.1882, 0.1308, 0.6635], ["N", 0.1552, 0.3042, 0.6392], ["O", 0.5233, 0.5053, 0.9629], ["O", 0.5619, 0.9442, 0.907], ["N", 0.6564, 0.9385, 0.7825], ["O", 0.6631, 0.8314, 0.6335], ["La", 0.7715, 0.052, 0.874], ["La", 0.35, 0.496, 0.6646], ["O", 0.5149, 0.0208, 0.6326], ["La", 0.3837, 0.9291, 0.8713], ["O", 0.832, 0.6665, 0.6352], ["La", 0.6882, 0.4657, 0.6669], ["La", 0.8778, 0.9499, 0.8013], ["O", 0.3349, 0.162, 0.633], ["O", 0.8322, 0.7099, 0.9643], ["O", 0.2566, 0.0268, 0.8448], ["La", 0.9086, 0.4427, 0.7354], ["O", 0.3541, 0.7463, 0.8233], ["La", 0.1474, 0.2595, 0.7291], ["La", 0.6965, 0.0196, 0.7288], ["N", 0.3464, 0.6935, 0.6393], ["La", 0.835, 0.855, 0.6695], ["N", 0.1209, 0.4539, 0.7018], ["La", 0.9986, 0.2581, 0.9342], ["La", 0.3169, 0.1259, 0.794], ["La", 0.7879, 0.5133, 0.9369], ["Zr", 0.5157, 0.743, 0.7964], ["La", 0.7485, 0.703, 0.8699], ["O", 0.4954, 0.988, 0.9648], ["O", 0.3201, 0.1565, 0.9642], ["O", 0.1949, 0.0743, 0.75], ["O", 0.9638, 0.7796, 0.7892], ["O", 0.7997, 0.1434, 0.9641], ["O", 0.1346, 0.2038, 0.8121], ["O", 0.8629, 0.1707, 0.827], ["N", 0.3703, 0.6755, 0.9622], ["N", 0.3311, 0.2703, 0.6943], ["La", 0.9364, 0.2717, 0.6656], ["O", 0.9819, 0.6773, 0.9036], ["O", 0.6868, 0.3209, 0.6329], ["Zr", 0.6391, 0.6382, 0.731], ["O", 0.9896, 0.0287, 0.9657], ["O", 0.8052, 0.8701, 0.9086], ["O", 0.9979, 0.4944, 0.636], ["O", 0.8799, 0.4206, 0.7898], ["Zr", 0.5182, 0.8817, 0.6597], ["La", 0.6668, 0.1574, 0.7991], ["N", 0.794, 0.257, 0.903], ["O", 0.1655, 0.8502, 0.6322], ["O", 0.1933, 0.3419, 0.964], ["O", 0.1652, 0.4902, 0.774], ["N", 0.1076, 0.1525, 0.901], ["O", 0.0931, 0.4732, 0.8337], ["O", 0.1497, 0.8341, 0.9639], ["O", 0.6222, 0.4765, 0.902], ["La", 0.5868, 0.75, 0.9353], ["O", 0.908, 0.6285, 0.6971], ["Zr", 0.1483, 0.13, 0.8584], ["La", 0.0314, 0.9204, 0.9286], ["La", 0.7239, 0.5381, 0.7984], ["N", 0.428, 0.8747, 0.7004], ["O", 0.0009, 0.495, 0.9614], ["O", 0.9959, 0.9977, 0.6337], ["La", 0.1273, 0.7063, 0.6682], ["La", 0.3245, 0.5371, 0.8592], ["O", 0.7239, 0.9929, 0.6793], ["N", 0.4836, 0.6248, 0.7571]]}, "definitions": "The barrier for holes is the channel's valence edge less the insulator's, and that for electrons is the insulator's conduction edge less the channel's. By our own rule, the glass's valence edge passes over one filled level for every 20 anions, which in oxides usually puts it 0.2 to 0.7 eV under the highest, and with nitrogen can put it further. Its conduction edge passes over up to as many empty levels that are spread over fewer than ten atoms.", "notes_on_the_results": {"caveats": ["Half or more of this design's stacks partly crystallised, so its mean barriers aren't those of a wholly amorphous insulator."]}, "run_times": ["r²SCAN and HSE06 on the channel's crystal (8 atoms): 8 s on 16 vCPUs (Intel Xeon).", "melt, quench and vibrations of the glass with PET-MAD, 6 runs (98 atoms): 1,315 to 2,232 s each on 4 vCPUs (AMD EPYC).", "r²SCAN relaxation of the glass in the DFT code, 6 runs (98 atoms): 118 to 573 s each on 16 vCPUs (AMD EPYC, Intel Xeon).", "levels of the glass in the DFT code, once with HSE06 and twice with dielectric-dependent PBE0, 6 runs (98 atoms): 279 to 689 s each on 16 vCPUs (AMD EPYC).", "melt and quench of the insulator on the channel with PET-MAD, 10 runs (265 atoms): 795 to 1,283 s each on 16 vCPUs (AMD EPYC, Intel Xeon).", "r²SCAN relaxation of the stack in the DFT code, 10 runs (361 atoms): 235 to 1,020 s each on 16 vCPUs (AMD EPYC, Intel Xeon)."]}